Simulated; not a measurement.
{"material": "amorphous SiO₂/largely crystalline HfO₂ with an oxide layer of 50% Li and 50% Nb", "family": "dipole layers between amorphous silica and largely crystalline hafnia", "design": {"dopant": "Li", "codopant": "Nb", "share": 50}, "added_cations_1e14_per_cm2": {"Li": 3.63, "Nb": 3.63}, "method": "Learned potentials made this structure. NEP89 quenched the two films, and PET-MAD relaxed them, and then, with every mass set to 25 u, melted the middle of the stack at 5000 K, held it at 3200 K for 4.5 ps, cooled it to 1400 K in 9 ps and then to 100 K, and relaxed it. r²SCAN at 500 eV (PAW, Γ point, dipole correction) then relaxed it for up to 12 steps, towards 0.12 eV/Å. Atoms tagged 0 stayed where the potentials put them, and those tagged 2 moved as one body. The undoped stacks' and crystalline oxides' values were calculated beforehand in the DFT code, with the same PAW files. A threshold shift is the vacuum step of a blank, which is the same stack with a layer of HfO₂, less this stack's.", "check_against_measurements": "This method missed its check: for six elements, differences between mean shifts were 0.32 V off, where 0.25 was allowed and predicting no change gives 0.44. That supports a large change's direction, and not its size. The other quantities are unchecked. No measured shift was compared for Li. No measured shift was compared for Nb.", "limits": "There is no silicon channel, gate metal or fixed charge, and the layer was put at the interface by hand. The potentials have no explicit long-range electrostatics. PET-MAD's energies favour large dipoles more than r²SCAN's do, so it probably exaggerates differences between layers. The slab's free faces can set its gap. The melt's height is fixed by an assumed volume for each oxide, which the added thickness mostly repeats.", "note": "This is one small glass. Its step scatters from glass to glass by 0.6 to 1.2 V, depending on the layer, so only the mean of many is a prediction. A state's shares are as the DFT code divides it among the atoms, and another division would give other shares.", "zero_of_the_shifts": "The blank only adds HfO₂ to HfO₂, which should shift nothing, yet its vacuum step lies 0.26 ± 0.05 V from that of the stack with no layer, for an unknown cause. So the zero of these shifts is unsure by about that much, and those from the blank were mostly more negative than the measured ones.", "threshold_shift_of_all_cells_V": {"mean": -0.575, "standard_error": 0.079, "cells": 125, "mean_from_the_stack_with_no_layer": -0.315}, "r2SCAN": {"vacuum_step_hafnia_less_silica_eV": -0.508, "slab_gap_eV": 2.923, "highest_filled_state_shares": {"Si": 0.0, "O": 0.91, "Hf": 0.06, "Li": 0.03, "Nb": 0.0}, "lowest_empty_state_shares": {"Si": 0.01, "O": 0.28, "Hf": 0.02, "Li": 0.0, "Nb": 0.69}, "threshold_shift_V": -1.02, "largest_force_left_eV_per_angstrom": 0.064, "dopants": {"Li": {"effective_coordination_number": 2.66, "oxygen_bond_angstrom": 1.906, "share_of_its_oxygens_on_Si": 0.0, "share_of_its_oxygens_on_Hf": 0.5}, "Nb": {"effective_coordination_number": 4.43, "oxygen_bond_angstrom": 1.917, "share_of_its_oxygens_on_Si": 0.24, "share_of_its_oxygens_on_Hf": 0.47}}, "Si_O_Si_bridges": 46, "oxygens_on_one_Si": 4, "O_O_bonds": 0}, "structure_from_the_learned_potentials": {"cell_angstrom": [10.5, 10.5, 29.0], "elements": "Si O O O O O O O O O Si O Si O O Si Si Si O O O O Si O O O O O Si O O Si O O O Si Si O O O O O O O O Si O Si O O Si Si Si O Si Si Si Si O O Si O O Si O O O Si O O Si O O O Hf Hf Hf O O Hf Hf O O O O Hf O O O Hf O O Hf O O O Hf O O Hf Hf Hf O Hf O O O O Hf O Hf O O O Hf Hf O O O O Hf O Hf O Hf O O O O Hf O O O O O O O Hf O O O O Hf Hf O Li O Li O Li Nb Li Nb O Nb O O O O O O Nb O O", "tags": "10111111100010110000100100100100111111000100100010111111100011001100011121121111111122221112121212122121122122222111212221212212122211211121122211111111111111111111", "positions_angstrom": [[6.881, 4.161, 11.816], [1.604, 3.578, 8.896], [9.11, 1.675, 9.715], [10.472, 3.453, 11.002], [7.768, 5.43, 12.249], [8.141, 9.879, 10.317], [6.751, 10.133, 12.846], [5.994, 4.555, 10.496], [5.647, 9.225, 10.67], [5.848, 6.997, 9.259], [1.526, 3.075, 7.363], [8.261, 9.441, 5.632], [9.333, 2.322, 11.158], [1.726, 1.472, 7.298], [9.936, 6.777, 12.219], [0.66, 7.786, 11.927], [8.939, 3.014, 6.278], [4.393, 4.19, 7.305], [9.164, 0.213, 7.755], [5.529, 4.785, 6.246], [4.047, 0.761, 10.823], [5.599, 0.946, 6.46], [9.341, 0.075, 6.137], [0.339, 9.231, 12.61], [7.541, 5.536, 7.816], [2.897, 3.779, 6.699], [4.35, 1.859, 13.151], [0.413, 10.182, 5.875], [8.28, 0.438, 9.075], [2.038, 7.21, 12.551], [4.138, 5.215, 8.538], [7.196, 8.347, 6.264], [1.838, 5.185, 11.065], [7.562, 7.965, 11.976], [0.978, 0.08, 10.429], [0.668, 0.209, 12.035], [1.546, 9.235, 9.701], [6.0, 3.88, 13.151], [1.435, 9.415, 8.115], [3.192, 10.084, 6.227], [8.231, 4.339, 5.575], [9.91, 1.216, 12.221], [5.116, 2.912, 8.001], [6.744, 0.899, 8.79], [8.45, 6.655, 9.954], [7.1, 5.345, 6.256], [7.702, 2.66, 7.302], [7.386, 6.855, 8.76], [3.057, 8.938, 10.197], [7.171, 6.848, 5.576], [1.493, 3.719, 10.507], [5.0, 5.719, 9.846], [3.269, 1.542, 11.996], [7.895, 2.918, 11.614], [4.35, 9.893, 10.037], [8.462, 6.705, 11.574], [7.043, 9.392, 11.434], [1.708, 10.411, 6.859], [7.702, 8.119, 7.793], [9.097, 1.572, 5.486], [5.384, 2.682, 14.08], [9.856, 6.3, 16.038], [4.488, 10.1, 8.456], [6.295, 1.896, 7.599], [0.708, 7.991, 10.307], [2.047, 0.736, 12.71], [5.653, 8.899, 6.282], [4.717, 10.113, 6.847], [10.487, 3.394, 6.789], [2.6, 2.806, 11.254], [2.898, 5.901, 12.073], [4.141, 6.262, 11.092], [4.542, 6.127, 23.514], [8.736, 6.175, 19.489], [5.025, 6.131, 18.0], [5.981, 9.63, 21.987], [10.132, 2.709, 18.031], [3.591, 4.344, 17.542], [1.041, 6.127, 19.852], [7.618, 0.894, 19.436], [2.336, 7.847, 19.365], [3.825, 0.939, 17.736], [8.765, 2.589, 19.566], [6.247, 6.098, 19.84], [2.1, 6.129, 23.462], [0.73, 2.629, 21.982], [9.793, 9.629, 23.513], [4.866, 0.88, 21.696], [3.526, 6.147, 19.384], [4.904, 2.727, 18.102], [8.773, 9.638, 19.804], [10.115, 7.879, 21.699], [4.957, 9.638, 18.076], [4.867, 7.878, 21.7], [3.672, 8.008, 17.57], [10.116, 4.38, 21.698], [10.202, 9.593, 18.346], [2.1, 2.629, 23.455], [6.163, 7.871, 17.997], [8.646, 4.377, 23.091], [5.984, 2.629, 21.992], [7.611, 4.415, 19.367], [9.793, 6.128, 23.513], [7.628, 7.872, 19.387], [3.482, 9.617, 19.505], [4.866, 4.378, 21.699], [2.142, 0.876, 21.5], [6.6, 1.846, 14.75], [0.731, 6.13, 21.987], [2.1, 9.632, 23.46], [3.394, 4.376, 23.088], [7.351, 2.632, 23.469], [7.394, 4.374, 21.506], [6.46, 1.19, 17.601], [2.278, 4.427, 19.332], [10.133, 6.132, 17.892], [7.394, 0.884, 21.507], [0.978, 2.599, 19.782], [7.393, 7.878, 21.506], [4.541, 9.628, 23.511], [3.394, 0.877, 23.085], [8.92, 4.334, 17.828], [5.98, 6.128, 21.989], [6.165, 4.385, 17.902], [3.395, 7.877, 23.089], [7.351, 9.632, 23.46], [6.183, 2.57, 19.791], [2.144, 4.38, 21.501], [1.007, 9.669, 19.89], [8.645, 7.878, 23.09], [9.794, 2.627, 23.511], [10.115, 0.878, 21.695], [6.204, 9.796, 19.724], [1.687, 3.973, 15.319], [4.542, 2.626, 23.514], [3.506, 2.705, 19.546], [0.927, 7.932, 17.964], [2.37, 0.92, 19.362], [7.351, 6.13, 23.462], [1.011, 0.823, 17.82], [8.911, 8.101, 17.782], [2.143, 7.878, 21.505], [0.731, 9.629, 21.986], [8.646, 0.878, 23.09], [5.242, 9.535, 16.005], [6.114, 6.019, 14.588], [4.647, 8.217, 13.945], [2.312, 0.612, 16.356], [7.186, 7.548, 14.762], [8.719, 7.71, 15.866], [3.485, 8.081, 15.529], [0.589, 5.653, 14.973], [7.841, 1.206, 16.086], [8.0, 10.02, 15.402], [6.311, 9.062, 14.458], [2.41, 9.476, 15.486], [4.599, 3.294, 15.352], [0.89, 4.374, 17.897], [4.799, 6.179, 15.962], [2.315, 6.584, 15.393], [8.926, 0.677, 17.827], [3.236, 4.783, 15.365], [3.414, 5.112, 13.387], [9.301, 2.3, 16.034]]}, "structure_after_r2SCAN": {"cell_angstrom": [10.5, 10.5, 29.0], "elements": "Si O O O O O O O O O Si O Si O O Si Si Si O O O O Si O O O O O Si O O Si O O O Si Si O O O O O O O O Si O Si O O Si Si Si O Si Si Si Si O O Si O O Si O O O Si O O Si O O O Hf Hf Hf O O Hf Hf O O O O Hf O O O Hf O O Hf O O O Hf O O Hf Hf Hf O Hf O O O O Hf O Hf O O O Hf Hf O O O O Hf O Hf O Hf O O O O Hf O O O O O O O Hf O O O O Hf Hf O Li O Li O Li Nb Li Nb O Nb O O O O O O Nb O O", "tags": "10111111100010110000100100100100111111000100100010111111100011001100011121121111111122221112121212122121122122222111212221212212122211211121122211111111111111111111", "positions_angstrom": [[6.794, 4.226, 11.815], [1.604, 3.578, 8.896], [9.04, 1.713, 9.719], [10.369, 3.553, 10.942], [7.668, 5.5, 12.272], [8.153, 9.838, 10.258], [6.744, 10.339, 12.673], [5.954, 4.59, 10.463], [5.606, 9.245, 10.633], [5.848, 6.997, 9.259], [1.526, 3.075, 7.363], [8.261, 9.441, 5.632], [9.251, 2.406, 11.144], [1.726, 1.472, 7.298], [9.878, 6.803, 12.219], [0.555, 7.851, 11.877], [8.939, 3.014, 6.278], [4.393, 4.19, 7.305], [9.164, 0.213, 7.755], [5.529, 4.785, 6.246], [4.024, 0.827, 10.84], [5.599, 0.946, 6.46], [9.341, 0.075, 6.137], [0.175, 9.284, 12.548], [7.541, 5.536, 7.816], [2.897, 3.779, 6.699], [4.085, 2.018, 13.196], [0.413, 10.182, 5.875], [8.28, 0.438, 9.075], [1.977, 7.341, 12.435], [4.138, 5.215, 8.538], [7.196, 8.347, 6.264], [1.776, 5.254, 11.006], [7.516, 8.028, 11.956], [0.859, 0.127, 10.377], [0.552, 0.255, 11.984], [1.482, 9.282, 9.699], [5.8, 4.009, 13.061], [1.435, 9.415, 8.115], [3.192, 10.084, 6.227], [8.231, 4.339, 5.575], [9.842, 1.308, 12.202], [5.116, 2.912, 8.001], [6.744, 0.899, 8.79], [8.43, 6.652, 9.967], [7.1, 5.345, 6.256], [7.702, 2.66, 7.302], [7.386, 6.855, 8.76], [2.987, 9.031, 10.227], [7.171, 6.848, 5.576], [1.407, 3.782, 10.486], [4.974, 5.75, 9.829], [3.146, 1.584, 11.97], [7.821, 2.996, 11.624], [4.306, 9.945, 10.046], [8.394, 6.748, 11.586], [7.015, 9.438, 11.367], [1.708, 10.411, 6.859], [7.702, 8.119, 7.793], [9.097, 1.572, 5.486], [5.108, 2.919, 14.049], [9.617, 6.795, 15.778], [4.488, 10.1, 8.456], [6.295, 1.896, 7.599], [0.615, 8.039, 10.259], [1.949, 0.723, 12.644], [5.653, 8.899, 6.282], [4.717, 10.113, 6.847], [10.487, 3.394, 6.789], [2.464, 2.835, 11.238], [2.828, 6.023, 11.98], [4.08, 6.355, 11.011], [4.206, 6.654, 23.247], [8.414, 6.677, 19.246], [4.733, 6.658, 17.797], [5.644, 10.157, 21.72], [9.824, 3.241, 17.778], [3.284, 4.858, 17.3], [0.708, 6.646, 19.573], [7.31, 1.416, 19.198], [2.023, 8.351, 19.108], [3.537, 1.419, 17.474], [8.45, 3.122, 19.314], [5.926, 6.613, 19.585], [1.764, 6.656, 23.195], [0.394, 3.156, 21.715], [9.456, 10.156, 23.246], [4.53, 1.407, 21.429], [3.203, 6.642, 19.148], [4.625, 3.214, 17.8], [8.464, 10.147, 19.547], [9.779, 8.406, 21.432], [4.647, 10.131, 17.846], [4.531, 8.405, 21.433], [3.394, 8.466, 17.336], [9.78, 4.907, 21.431], [9.913, 10.097, 18.099], [1.764, 3.157, 23.188], [5.875, 8.382, 17.763], [8.31, 4.905, 22.824], [5.647, 3.156, 21.725], [7.299, 4.925, 19.107], [9.456, 6.656, 23.246], [7.338, 8.388, 19.14], [3.159, 10.119, 19.247], [4.53, 4.905, 21.432], [1.806, 1.404, 21.233], [6.309, 1.999, 14.596], [0.395, 6.657, 21.72], [1.764, 10.16, 23.193], [3.058, 4.904, 22.821], [7.015, 3.159, 23.202], [7.058, 4.902, 21.24], [6.206, 1.675, 17.356], [1.959, 4.932, 19.083], [9.825, 6.651, 17.643], [7.058, 1.412, 21.24], [0.658, 3.115, 19.505], [7.057, 8.406, 21.239], [4.205, 10.155, 23.244], [3.058, 1.404, 22.818], [8.616, 4.851, 17.562], [5.644, 6.655, 21.722], [5.858, 4.899, 17.65], [3.059, 8.404, 22.822], [7.015, 10.16, 23.193], [5.864, 3.078, 19.519], [1.808, 4.908, 21.234], [0.692, 10.187, 19.631], [8.309, 8.406, 22.822], [9.458, 3.155, 23.244], [9.779, 1.406, 21.428], [5.887, 10.322, 19.478], [1.448, 4.329, 15.073], [4.205, 3.154, 23.247], [3.192, 3.215, 19.241], [0.652, 8.46, 17.688], [2.069, 1.434, 19.086], [7.015, 6.657, 23.195], [0.737, 1.308, 17.536], [8.638, 8.584, 17.546], [1.807, 8.406, 21.238], [0.395, 10.156, 21.719], [8.31, 1.406, 22.823], [4.979, 9.991, 15.801], [5.938, 6.369, 14.52], [4.447, 8.668, 13.737], [2.032, 1.044, 16.076], [6.919, 7.945, 14.68], [8.546, 8.265, 15.611], [3.249, 8.471, 15.286], [0.294, 5.94, 14.773], [7.648, 1.576, 15.897], [7.87, 10.366, 15.28], [6.107, 9.472, 14.333], [2.166, 9.854, 15.239], [4.408, 3.606, 15.339], [0.601, 4.887, 17.621], [4.553, 6.641, 15.747], [2.076, 6.936, 15.19], [8.673, 1.214, 17.633], [2.973, 5.17, 15.269], [3.364, 5.304, 13.309], [9.022, 2.767, 15.766]]}, "run_times": ["melt and quench of 2 cells with the learned potential PET-MAD, 64 runs (164 atoms): 2,127 to 5,883 s each on 4 vCPUs (AMD EPYC, Intel Xeon).", "r²SCAN relaxation, 125 runs (164 atoms): 100 to 627 s each on 16 vCPUs (AMD EPYC, Intel Xeon).", "HSE06 single point, 4 runs (164 atoms): 667 to 823 s each on 16 vCPUs (AMD EPYC, Intel Xeon)."]}